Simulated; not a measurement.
{"fragment": "Si3H8", "formula": "Si3H8", "covered_by": "CH3*, 14 in the cell, or 10.3 a nm²", "face": "C54-TiSi₂(111)", "about": "Part of a network of reactions for the thermal atomic layer deposition of TiSi2 on itself. The slab was cut from the crystal at rev-vdW-DF2's lattice (a = 4.805, b = 8.267, c = 8.541 Å), and is 6.9 Å thick, with its lowest 42% of atoms held and Si outermost. In rev-vdW-DF2 it had the lowest surface energy of 26 endings of 9 low-index faces that aren't polar, each in its smallest cell, at chemical potentials midway between those of the film's equilibria with its two neighbouring solids. In rev-vdW-DF2's tests of this slab with Cl, CO and an adatom, a finer k-mesh than the energies' moved an energy of adsorption by up to 0.01 eV (1.1%), a wider cell (where the site was the same) by 0.006 eV (0.5%), and more held layers by 0.04 eV (3.5%), where the percentages are of those energies' mean size. The film is taken to be this form of the crystal, though it may grow in another, or be amorphous.", "method": "Plane-wave PAW DFT in our DFT code. rev-vdW-DF2 made the structures and vibrations, from starts that learned potentials proposed, and r²SCAN+rVV10, optB88-vdW and RPBE are single points on those structures. optB88-vdW is close kin to rev-vdW-DF2, so their agreement shows little. RPBE has no dispersion, so it binds large fragments too weakly, to the slab and to each other. A star marks what is adsorbed. Energies are electronic, with no zero-point energy unless they say so. PET-MAD ran with D3 dispersion. The slab is Ti24Si48, with its lowest 30 atoms held, in a cell of 1.36 nm² by 27.5 Å, with a dipole correction. Its k-mesh is 2×2 shifted for structures and 3×3 for energies, which are extrapolated from a Gaussian smearing of 0.2 eV. Each energy had a search for lower electronic states. rev-vdW-DF2's also tested for a magnet, and the other methods have spin only where it found one. In a bond or a structure the slab's atoms are marked (s) and the layer's (l), and z is from the slab's highest atom under the layer alone. Atoms count as bonded within 1.22 times the sum of their covalent radii plus 0.1 Å, and hollows of different stacking aren't told apart. Wavenumbers are with the slab held still, so by the reduced mass the stretch of a bond to one of its atoms is too low, by up to about half where that atom is much the lighter. The layer is held still too, so the stretch of a heavy atom's bond to one of its light atoms can be several times too low. The layer's copies are spectators, and whatever the equation names is added to them. Every structure has that same count, which stay whole on the slab but are arranged anew, and its energy is taken against the layer alone, as its own search arranged it, which needn't be the lowest way. What is added can squeeze the spectators into the rest of a small cell, which can cost more than on a wide face at this coverage. Only a metal atom that is added, bare or in a complex, may bond to spectators, and not if one of its ligands is their like. Any other bond to one counts as another species, and so as another step. Whether such a layer would form, or last at a process's temperature, isn't tested here.", "the_layer_alone_in_rev-vdW-DF2": {"copies_by_their_bonds": {"C to 1 Si": 9, "C to 1 Si and 1 Ti; H to 1 Ti": 3, "C to 1 Si and 1 Ti": 1, "C to 1 Si and 2 Ti; H to 1 Ti (×2)": 1}, "it_rebuilds_the_face": "It moves atoms of the slab by up to about 1.6 Å."}, "known_errors": ["Against 9 binding energies of H, O and small molecules on Ru, Rh and Ir, derived from measurements, the mean absolute error was 0.33 eV (29% of the mean size) in rev-vdW-DF2, 0.49 (43%) in r²SCAN+rVV10, 0.33 (29%) in optB88-vdW and 0.29 (25%) in RPBE. In rev-vdW-DF2, all of them were too strong. RPBE's error is mostly that of NH₃ and two alkanes, which it binds too weakly or not at all. In rev-vdW-DF2, 7 differences between them of over 0.2 eV (0.61 on average) were 25% off, and 100% had the right sign. So rev-vdW-DF2 missed our pass mark (0.2 eV and 25%, with differences under 50% off and 85% right in sign). Trends between faces are barely tested. No measured case had a halogen, a precursor or a large ligand, or was on Mo or a compound.", "That check is of clean faces. Among spectators only two values were checked, water's binding among O on Ru and CO's barrier to burning among O on Rh (with 0.44 of a layer, against the measured 0.5), and the mean absolute error was 0.18 eV (20% of the mean size) in rev-vdW-DF2, 0.33 (37%) in r²SCAN+rVV10, 0.18 (21%) in optB88-vdW and 0.27 (30%) in RPBE. These are too few for a pass.", "A lower arrangement may exist. A fragment that is no step's reactant has seldom had such a start.", "Of 161 random states and tops on covered faces, a search twice as long from another seed found one lower by over 0.1 eV for 29 (18%), by 1.12 eV at most, and only a higher one for 25. It found one for 1 of the 2 that had none.", "In 14 random cases with no spin in the narrower cells, VASP's r²SCAN+rVV10 gave the saddles' heights over their two ends within 0.008 eV of this program's on average (1.0% of their mean size), and 0.04 eV at worst."], "search": "The learned potential PET-MAD relaxed 112 starts, and then 64 changes to the lowest. The starts brought the free molecule down onto the layer or into a hole in it, or took its poses from the clean face, so a lower form may lie behind a barrier. Some were set aside, as two spectators came within bonding distance (43 starts); one of the slab's atoms left its site (20 starts); it broke up (8 starts); a spectator broke up (7 starts); a spectator rose out of contact with the slab (1 start). Another learned potential relaxed the lowest again. DFT relaxed 5 of the proposed structures.", "reaction": "Si3H8(g) → Si3H8*", "its_energy_eV": {"covered": {"rev-vdW-DF2": -0.46, "r²SCAN+rVV10": -0.44, "optB88-vdW": -0.62, "RPBE": 0.25, "range": "0.87 eV, 197% of their mean size (0.18 eV without RPBE)", "signs": "differ, but only by RPBE's"}, "clean": {"rev-vdW-DF2": -0.8, "r²SCAN+rVV10": -0.82, "optB88-vdW": -0.7, "RPBE": 0.42}}, "rise_from_the_clean_face_eV": {"rev-vdW-DF2": 0.34, "r²SCAN+rVV10": 0.38, "optB88-vdW": 0.08, "RPBE": -0.18, "range": "0.56 eV, 229% of their mean size (0.30 eV without RPBE)", "signs": "differ, but only by RPBE's"}, "in_rev-vdW-DF2": {"bonded": "it lies clear of the slab", "bonded_on_the_clean_face": "Si to 1 Si and 1 Ti; H to 1 Si and 1 Ti; H to 1 Ti", "bonds_to_the_slab_Å": "none, and the nearest contact is 4.58 Å", "own_bonds_Å": {"Si1–H2": 1.49, "Si1–H3": 1.5, "Si1–H4": 1.49, "Si1–Si5": 2.35, "Si5–H6": 1.5, "Si5–H7": 1.5, "Si5–Si8": 2.35, "Si8–H9": 1.49, "Si8–H10": 1.5, "Si8–H11": 1.49}, "bader_charge_e": 0.0, "bader_charges_e": {"Si1": 1.95, "Si5": 1.27, "Si8": 1.94}, "work_function_eV": {"the_layer_alone": 3.66, "with_it": 3.65}, "wavenumbers_cm-1": "28 33 43 55 62 89 102 125 131 318 374 408 420 448 546 571 679 682 840 853 895 912 915 918 922 2129 2141 2143 2147 2153 2154 2158 2164", "to_the_nearest_spectators_Å": ["H7–H(l) 2.18", "H9–H(l) 2.36", "H7–H(l) 2.54"], "structure_Å": "Si1 0.00 0.00 5.01; H2 -0.12 0.07 6.49; H3 -1.38 0.02 4.43; H4 0.74 1.21 4.52; Si5 1.12 -1.98 4.42; H6 2.36 -2.11 5.24; H7 1.53 -1.93 2.98; Si8 -0.27 -3.85 4.77; H9 -1.57 -3.66 4.06; H10 0.37 -5.11 4.29; H11 -0.55 -3.98 6.24; H(l) 2.25 -1.62 0.95; H(l) -2.61 -2.63 2.21; H(l) 2.70 -3.95 1.99"}, "notes": ["Si3H8* is bound differently on the clean face (Si to 1 Si and 1 Ti; H to 1 Si and 1 Ti; H to 1 Ti), so the two faces' values are of unlike states."], "doubts": ["Some of these results are doubtful; see the notes after them."], "notes_on_the_results": {"doubts": ["Si3H8*, with the layer, moves an atom of the slab by about 1.64 Å, so it doesn't simply lie on the face as that was cut.", "On PET-MAD 38 of 112 starts of Si3H8* broke up, so it may split where it reaches the slab, as most of those starts put it in a ready hole in the layer. Its state is only the lowest that stayed whole.", "In rev-vdW-DF2 2 of 5 starts of Si3H8* on the clean face didn't stay as they were. The lowest of those became SiH3SiHSiH3* + H*, 0.03 eV above the given state, which may be short-lived.", "On PET-MAD 20 of 112 starts of Si3H8* on the clean face broke up, so it may split as it lands. Its state is only the lowest that stayed whole."]}, "run_times": ["a search for a fragment's layers with the learned potential PET-MAD (168 atoms): 6,295 s on 16 vCPUs (AMD EPYC).", "anneals by molecular dynamics, and relaxations with a learned potential, and not DFT (128 atoms): 128 s on one shared H100.", "relaxations with a learned potential, and not DFT, 2 runs (128 to 139 atoms): 2 s each on one shared H100.", "rev-vdW-DF2 relaxation of a slab in our DFT code, 9 runs (128 to 139 atoms): 101 to 740 s each on 16 vCPUs (AMD EPYC, Intel Xeon).", "rev-vdW-DF2 single point on a slab in our DFT code, with a search for lower electronic states, 4 runs (128 to 139 atoms): 39 to 401 s each on 16 vCPUs (AMD EPYC).", "a search for a fragment's poses with the learned potential PET-MAD (83 atoms): 1,193 s on 16 vCPUs (AMD EPYC).", "a search for a fragment's poses among spectators with the learned potential PET-MAD (139 atoms): 1,137 s on 16 vCPUs (Intel Xeon).", "r²SCAN+rVV10 single point on a slab in our DFT code, with a search for lower electronic states, 2 runs (128 to 139 atoms): 138 to 388 s each on 16 vCPUs (AMD EPYC, Intel Xeon).", "optB88-vdW single point on a slab in our DFT code, with a search for lower electronic states, 2 runs (128 to 139 atoms): 56 to 81 s each on 16 vCPUs (AMD EPYC, Intel Xeon).", "RPBE single point on a slab in our DFT code, with a search for lower electronic states, 2 runs (128 to 139 atoms): 42 to 90 s each on 16 vCPUs (AMD EPYC, Intel Xeon).", "rev-vdW-DF2 force constants of an adsorbate by finite differences in our DFT code, 2 runs (139 atoms): 476 to 574 s each on 16 vCPUs (AMD EPYC)."]}